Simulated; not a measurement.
{"formula": "CaCuO(AsO4)", "space_group": "P2_12_12_1", "property": "magnetic ground state among collinear orders", "method": {"name": "r²SCAN", "program": "dft", "known_error": "On insulators without a U in our tests, it told rightly whether a magnet has a net moment or is an antiferromagnet in 124 of 135, missed measured ordered moments by 0.4 μB on average, and gave an order to 9 of 22 that really have none. Its competing phases and elements may have used any of our builds. Put on one zero, their energies agreed within 0.13 meV per atom in nine of ten, but about one magnetic run in fifty ended in another state."}, "notes": ["In our tests on oxides and fluorides of Cu or Ag that is beyond divalent, the gap in r²SCAN was typically 45 to 65% narrower than HSE06's, which may itself be too wide."], "structure": {"cell": {"a": 5.605, "b": 7.595, "c": 9.42}, "sites": [["Ca", "4a", 0.0187, 0.2069, 0.1702], ["Cu", "4a", 0.2481, 0.7498, 1], ["As", "4a", 0.0182, 0.5564, 0.695], ["O", "4a", 0.0019, 0.1394, 0.4171], ["O", "4a", 0.0022, 0.3538, 0.6027], ["O", "4a", 0.0803, 0.7128, 0.5753], ["O", "4a", 0.2456, 0.4606, 0.3022], ["O", "4a", 0.2476, 0.9308, 0.2314]], "relaxed_in": "r²SCAN", "starting_structure": "a calculated one from the Alexandria database"}, "values": {"magnetic_order": "none", "kind_of_order_is_decided_in_this_method": true, "net_moment_μB_per_formula_unit": 0.0}, "ground_state": {"method": "r²SCAN", "program": "dft", "energy_above_hull_meV_per_atom": 71}, "notes_on_the_results": {"notes": ["No lower state came from starting with parallel or opposed spins."]}}